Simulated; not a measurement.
{"formula": "BaFe2OS2", "space_group": "Pmmn", "property": "relaxed structure and formation energy", "method": {"name": "r²SCAN", "program": "dft", "known_error": "On compounds other than oxides and halides in our tests, it missed measured formation enthalpies by 0.06 eV per atom and volumes by 1.6% on average. Its competing phases and elements may have used one too. Put on one zero, their energies agreed within 0.13 meV per atom in nine of ten, but about one magnetic run in fifty ended in another state."}, "notes": ["A learned potential took the relaxation's first steps, and DFT finished it. No distortion of lower symmetry was looked for, except any that an order of spins or orbitals brings, so the crystal may be unstable against one.", "The hull is built from a list of measured and predicted phases of these elements, in the same method. Most of those were relaxed by a learned potential and then loosely by DFT, which in a few left the potential's cell as it was.", "In our tests the cohesive energies of 22 transition metals missed by 0.4 eV per atom on average, and a compound carries its elements' errors in proportion.", "Our list of phases has no other structure of this formula, so none was compared.", "Its gap is called direct or indirect in the zone of the magnetic cell, which is twice as large as the crystal's primitive cell and folds its bands.", "r²SCAN can choose the wrong magnetic order, or give one to a crystal that really has none.", "r²SCAN puts the magnetic metals Cr, Fe and Co too low in energy beside many of their compounds, so this crystal's energy above the hull may be too high."], "caution": "Some of these results are doubtful; see the notes after them.", "values": {"formation_energy_eV_per_atom": -1.496, "energy_above_hull_meV_per_atom": 16, "cohesive_energy_eV_per_atom": 4.85, "band_gap_eV": 0.56, "gap_is_direct": false, "least_direct_gap_eV": 0.58, "density_g_per_cm3": 4.48, "volume_Å3_per_atom": 20.33, "magnetic_order": "antiferromagnetic", "kind_of_order_is_decided_in_this_method": true, "net_moment_μB_per_formula_unit": 0.0, "dimensions_of_bonding": 3, "is_polar": false, "nearest_neighbours_Å": {"Fe–O": 1.87, "Fe–S": 2.31, "Ba–O": 2.66}, "neighbours": {"Ba": "2 O at 2.66 Å (96° apart) and 6 S (4 at 3.24 and 2 at 3.27 Å)", "Fe": "1 O at 1.87 Å, 3 S (1 at 2.31 and 2 at 2.39 Å) and 2 Fe at 2.82 Å [FeOS₃ tetrahedron, angles 105 to 124°]", "O": "2 Fe at 1.87 Å (127° apart) and 2 Ba at 2.66 Å", "S": "3 Fe (1 at 2.31 and 2 at 2.39 Å) and 3 Ba (2 at 3.24 and 1 at 3.27 Å)"}, "shortest_distances_of_other_pairs_Å": {"Ba–Fe": 3.67, "Ba–Ba": 3.96}, "lowest_mixture_of_other_formulas": [{"formula": "BaFe2S3", "space_group": "Amm2", "share_of_atoms": 0.5, "formation_energy_eV_per_atom": -1.238, "structure_is_from": "the Materials Project"}, {"formula": "BaFe2O4", "space_group": "Cmc2_1", "share_of_atoms": 0.292, "formation_energy_eV_per_atom": -2.18, "structure_is_from": "the Materials Project"}, {"formula": "Ba7Fe6S14", "space_group": "C2/c", "share_of_atoms": 0.161, "formation_energy_eV_per_atom": -1.602, "structure_is_from": "the Materials Project"}, {"formula": "Fe", "share_of_atoms": 0.048}], "energy_above_that_mixture_meV_per_atom": 16}, "structure": {"origin_choice": 2, "cell": {"a": 3.956, "b": 9.447, "c": 6.528}, "sites": [["Ba", "2a", 0.25, 0.25, 0.011], ["Fe", "4e", 0.25, 0.5729, 0.3872], ["O", "2b", 0.25, 0.75, 0.2607], ["S", "4e", 0.25, 0.5405, 0.7374]], "relaxed_in": "r²SCAN", "before_relaxation": {"source": "a calculated one from the Materials Project", "space_group": "Pmmn", "origin_choice": 2, "cell": {"a": 4.112, "b": 9.844, "c": 6.689}, "sites": [["Ba", "2a", 0.25, 0.25, 0.0261], ["Fe", "4e", 0.25, 0.5844, 0.3775], ["O", "2b", 0.25, 0.75, 0.2235], ["S", "4e", 0.25, 0.5393, 0.732]]}}, "notes_on_the_results": {"notes": ["Through its 2 O and 6 S, Ba shares faces with 2 Ba, edges with 4 Ba and 6 Fe, and corners with 10 Fe. Through its 1 O and 3 S, Fe shares edges with 3 Ba and 2 Fe, and corners with 5 Ba and 3 Fe (Fe–O/S–Fe 112 to 127°).", "The formation energy is relative to bcc Ba, ferromagnetic bcc Fe, O₂ molecules and orthorhombic S₈.", "The relaxed crystal is itself among the listed phases, one from the Materials Project, and the Materials Project or the COD lists a sample in its space group.", "In its magnetic order, a distortion strains the crystal by up to 0.8% and shifts atoms by up to 0.04 Å, which is averaged out in the structure that is given.", "Without a U, the gap in r²SCAN of a compound with moments on an open d shell can be several times too narrow."]}, "run_times": {"relaxation_and_ground_state": ["r²SCAN single point, 2 runs (12 atoms): 11 s (168 k-points, light settings) and 12 s (36 k-points, spin-polarised) on 4 vCPUs (AMD EPYC).", "r²SCAN single point, 28 runs (spin-polarised): from 6 s (12 atoms, 168 k-points, light settings) to 22 s (24 atoms, 96 k-points, light settings) on 16 vCPUs (AMD EPYC), summing to 6.1 min.", "r²SCAN relaxation, 6 runs (spin-polarised): from 18 s (12 atoms, 150 k-points, 7 steps) to 34 s (24 atoms, 54 k-points, 7 steps) on 16 vCPUs (AMD EPYC), summing to 2.4 min.", "r²SCAN single point with band energies, 2 runs (24 atoms, 96 k-points, spin-polarised): 38 s (bands at 20 k-points) and 40 s (bands at 102 k-points) on 16 vCPUs.", "Together these used 2.6 vCPU-hours."]}}